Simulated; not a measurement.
{"formula": "Nb4GeB", "space_group": "P4/mcc", "property": "plasma frequency and Fermi velocity", "method": {"name": "r²SCAN", "program": "The DFT code and BoltzTraP2 26.3.1", "known_error": "In our tests on 28 metals, its plasma frequencies missed the measured ones by 13% in the median and were mostly too high, most of all in the magnets Fe and FeSn, at 1.7 and 2.6 times the measured."}, "notes": ["BoltzTraP2 interpolated the bands from 120 irreducible k-points. The sums over the Fermi surface are at 300 K, without spin–orbit coupling. The plasma frequency is Drude's, unscreened. All electrons are taken to have one mean free path λ, which isn't calculated. Correlations that make electrons heavier are left out."], "structure": {"cell": {"a": 6.016, "c": 5.091}, "sites": [["Nb", "8m", 0.1842, 0.3563, 0], ["Ge", "2a", 0, 0, 0.25], ["B", "2c", 0.5, 0.5, 0.25]], "relaxed_in": "r²SCAN", "starting_structure": "a calculated one from the Alexandria database"}, "values": {"plasma_frequency_eV": 3.45, "rms_fermi_velocity_1e5_m_per_s": 4.05, "resistivity_times_mean_free_path_1e-16_ohm_m2": 17.4, "lowest_plasma_frequency_eV": 3.1, "highest_plasma_frequency_eV": 4.05, "resistivity_times_mean_free_path_along_best_axis_1e-16_ohm_m2": 12.9, "resistivity_times_mean_free_path_along_worst_axis_1e-16_ohm_m2": 21.2}, "ground_state": {"method": "r²SCAN", "program": "dft", "energy_above_hull_meV_per_atom": 59, "magnetic_order": "none"}, "notes_on_the_results": {"notes": ["The plasma frequency is 3.10 eV in the ab plane and 4.05 along c, with a root mean square of 3.45. On their own k-mesh, these sums have 0.43 states per eV and atom at the Fermi level.", "The resistivity times λ is 21.2 × 10⁻¹⁶ Ω m² in the ab plane and 12.9 along c, with a harmonic mean of 17.4."]}, "run_times": {"this_property": ["r²SCAN single point with band energies (12 atoms, 250 k-points, bands at 54 k-points): 15 s on 4 vCPUs (AMD EPYC).", "r²SCAN single point with band energies, 2 runs (12 atoms, 250 k-points): 9 s (bands at 120 k-points) and 14 s (bands at 320 k-points) on 16 vCPUs (AMD EPYC).", "BoltzTraP2, band interpolation and Boltzmann transport, 2 runs (12 atoms, 7 bands): 3 s (54 irreducible k-points) and 3 s (120 irreducible k-points) on 4 vCPUs (AMD EPYC).", "Together these used 7.5 vCPU-minutes."]}}